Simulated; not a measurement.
{"material": "amorphous SiO₂/largely crystalline HfO₂ with an oxide layer of 50% Ga and 50% In, at 10.9×10¹⁴ cations/cm²", "family": "thinner and thicker dipole layers between amorphous silica and largely crystalline hafnia", "design": {"dopant": "In", "codopant": "Ga", "share": 50, "cations": 12}, "added_cations_1e14_per_cm2": {"Ga": 5.44, "In": 5.44}, "method": "Learned potentials made this structure. NEP89 quenched the two films, and PET-MAD relaxed them, and then, with every mass set to 25 u, melted the middle of the stack at 5000 K, held it at 3200 K for 4.5 ps, cooled it to 1400 K in 9 ps and then to 100 K, and relaxed it. r²SCAN at 500 eV (PAW, Γ point, dipole correction) then relaxed it for up to 12 steps, towards 0.12 eV/Å. Atoms tagged 0 stayed where the potentials put them, and those tagged 2 moved as one body. The undoped stacks' and crystalline oxides' values were calculated beforehand in the DFT code, with the same PAW files. A threshold shift is the vacuum step of a blank, which is the same stack with a layer of HfO₂, less this stack's. The blank's layer has as many cations as this one. What HSE06 adds to the blank is taken from a blank with eight. No cell was tested for whether bonds still join the silica to the hafnia.", "check_against_measurements": "At this dose the method failed its check. With La, Al and Y, mean shifts from the blank were 0.37 V off, where predicting no shift gives 0.29, though the three came out in the measured order. From the stack with no layer, which wasn't the check's zero, they were 0.20 V off. The measured values were interpolated or scaled from other doses, and the other elements and quantities are unchecked at this one. No measured shift was compared for Ga. No measured shift was compared for In.", "limits": "There is no silicon channel, gate metal or fixed charge, and the layer was put at the interface by hand. The potentials have no explicit long-range electrostatics. PET-MAD's energies favour large dipoles more than r²SCAN's do, so it probably exaggerates differences between layers. The slab's free faces can set its gap. The melt's height is fixed by an assumed volume for each oxide, which the added thickness mostly repeats.", "note": "This is one small glass. Its step scatters from glass to glass by 0.6 to 1.2 V, depending on the layer, so only the mean of many is a prediction. A state's shares are as the DFT code divides it among the atoms, and another division would give other shares.", "zero_of_the_shifts": "The blank only adds HfO₂ to HfO₂, which should shift nothing, yet its vacuum step lies 0.41 ± 0.05 V from that of the stack with no layer, for an unknown cause. So the zero of these shifts is unsure by about that much, and those from the blank were mostly more negative than the measured ones. This layer's mean shift is negative from the blank and positive from the stack with no layer, so the calculation doesn't show which way it moves a threshold.", "threshold_shift_of_all_cells_V": {"mean": -0.045, "standard_error": 0.074, "cells": 126, "mean_from_the_stack_with_no_layer": 0.359}, "r2SCAN": {"vacuum_step_hafnia_less_silica_eV": -1.678, "slab_gap_eV": 3.182, "highest_filled_state_shares": {"O": 0.94, "Si": 0.0, "Hf": 0.03, "Ga": 0.01, "In": 0.02}, "lowest_empty_state_shares": {"O": 0.54, "Si": 0.02, "Hf": 0.02, "Ga": 0.09, "In": 0.33}, "threshold_shift_V": -0.182, "largest_force_left_eV_per_angstrom": 0.077, "dopants": {"Ga": {"effective_coordination_number": 3.74, "oxygen_bond_angstrom": 1.842, "share_of_its_oxygens_on_Si": 0.53, "share_of_its_oxygens_on_Hf": 0.06}, "In": {"effective_coordination_number": 4.74, "oxygen_bond_angstrom": 2.124, "share_of_its_oxygens_on_Si": 0.17, "share_of_its_oxygens_on_Hf": 0.58}}, "Si_O_Si_bridges": 41, "oxygens_on_one_Si": 14, "O_O_bonds": 0}, "structure_from_the_learned_potentials": {"cell_angstrom": [10.5, 10.5, 30.0], "elements": "O Si O O O O Si O O O Si O O Si O O Si Si Si O O Si O O O Si Si O Si O O O Si O O Si Si O O Si O Si O Si O O O O Si Si O O Si O O Si O O Si O O O O O O O Si O O O Si O O O Hf O O O O O Hf O O Hf O O Hf O O O Hf O O O Hf O O O Hf O Hf O O O O O O O O O O O Hf O O Hf Hf Hf O O Hf O O Hf Hf Hf Hf Hf Hf Hf O O O Hf Hf Hf O O O O O O Hf O Ga In Ga O O O O O In O O Ga In O In O O O O O O Ga O Ga Ga O O In In O", "tags": "010010001011001101110100101100110100100110001000000100100001011101101111112212221112112212212112212111222112122222112122222121222111111121111212111111111111111111111111111111", "positions_angstrom": [[7.891, 5.193, 6.375], [10.196, 9.981, 10.373], [6.822, 0.282, 8.105], [1.609, 0.13, 8.056], [3.944, 0.789, 12.041], [0.536, 1.276, 5.934], [8.693, 3.921, 7.039], [8.406, 7.182, 8.077], [2.962, 7.823, 9.947], [0.491, 7.145, 7.969], [9.616, 4.602, 10.031], [7.765, 1.874, 9.936], [2.058, 3.404, 5.425], [9.74, 7.282, 9.015], [0.674, 4.195, 10.253], [6.806, 8.776, 10.066], [4.563, 2.6, 8.314], [10.269, 8.656, 16.238], [1.936, 4.931, 11.052], [8.781, 3.906, 11.219], [5.439, 8.671, 7.808], [7.334, 7.84, 16.938], [3.94, 5.146, 5.287], [1.858, 6.798, 5.696], [2.207, 1.227, 10.147], [4.308, 0.776, 5.985], [6.064, 7.527, 10.844], [8.798, 7.943, 16.175], [6.03, 9.64, 8.959], [7.02, 7.79, 5.902], [5.037, 8.099, 11.932], [6.204, 3.831, 11.331], [7.302, 1.797, 8.371], [9.588, 8.845, 9.412], [4.41, 7.724, 5.541], [0.564, 7.515, 6.373], [7.497, 2.884, 11.194], [9.622, 7.086, 5.745], [4.414, 2.258, 5.236], [3.79, 0.993, 10.42], [9.306, 10.195, 11.676], [1.221, 1.483, 8.858], [6.127, 2.892, 8.412], [3.434, 6.524, 6.023], [3.057, 5.199, 9.9], [3.928, 3.719, 7.359], [5.436, 10.142, 5.628], [4.317, 1.161, 7.577], [8.194, 6.815, 6.496], [3.628, 3.622, 5.77], [8.135, 2.38, 7.087], [6.772, 8.693, 20.904], [0.884, 2.815, 6.355], [3.536, 6.479, 7.632], [10.324, 0.955, 9.572], [1.424, 10.497, 6.434], [8.848, 4.271, 8.6], [2.868, 0.084, 5.697], [5.616, 8.594, 6.192], [2.44, 3.974, 12.233], [0.703, 9.109, 6.115], [9.657, 6.217, 10.186], [1.03, 9.211, 10.884], [4.774, 10.346, 9.804], [10.112, 3.799, 6.266], [4.228, 2.456, 9.875], [3.708, 6.541, 9.253], [1.507, 2.741, 7.871], [5.258, 6.638, 9.727], [6.878, 6.285, 17.274], [2.024, 7.992, 11.274], [1.52, 6.452, 11.588], [9.85, 8.577, 20.322], [6.586, 0.949, 21.14], [10.105, 0.656, 23.234], [8.358, 10.04, 22.947], [8.358, 0.62, 19.263], [6.606, 9.718, 24.759], [8.356, 7.317, 22.755], [8.353, 2.067, 22.748], [6.931, 4.651, 18.777], [3.186, 3.875, 17.414], [3.677, 9.138, 17.323], [4.854, 8.571, 24.336], [10.093, 6.116, 21.14], [4.096, 6.619, 18.841], [1.354, 8.572, 24.34], [1.354, 4.794, 22.95], [5.062, 1.219, 19.055], [4.854, 10.041, 22.944], [8.354, 3.318, 24.334], [6.502, 6.144, 20.881], [8.355, 4.792, 22.947], [10.113, 3.418, 20.989], [8.27, 7.371, 20.625], [3.106, 2.025, 24.703], [3.109, 7.277, 24.712], [0.057, 2.341, 15.994], [6.605, 5.906, 23.238], [4.996, 4.148, 19.374], [10.216, 10.201, 19.252], [3.05, 0.869, 20.966], [4.852, 4.793, 22.948], [6.601, 7.278, 24.707], [6.604, 2.026, 24.701], [1.251, 1.046, 19.015], [1.492, 1.018, 13.803], [4.851, 7.318, 22.752], [5.889, 0.7, 16.305], [4.852, 2.067, 22.747], [10.101, 2.024, 24.706], [1.354, 10.042, 22.947], [3.104, 0.656, 23.232], [1.351, 7.32, 22.757], [1.779, 8.979, 19.269], [8.447, 2.204, 20.599], [8.356, 8.57, 24.338], [2.708, 7.387, 17.431], [3.103, 9.718, 24.76], [1.351, 2.069, 22.75], [4.853, 3.318, 24.333], [10.106, 9.717, 24.763], [10.102, 7.275, 24.716], [10.14, 4.833, 19.539], [10.104, 5.908, 23.241], [1.379, 2.248, 20.69], [1.353, 3.32, 24.336], [6.606, 0.655, 23.232], [3.103, 5.908, 23.24], [6.49, 10.141, 19.542], [4.601, 9.223, 19.825], [3.086, 3.436, 20.807], [1.217, 3.605, 19.049], [3.07, 4.792, 19.254], [4.891, 7.372, 20.592], [4.998, 2.503, 20.659], [6.604, 4.466, 24.761], [1.378, 6.123, 18.927], [6.201, 3.836, 17.033], [8.656, 3.513, 18.877], [6.848, 3.411, 20.634], [10.104, 4.465, 24.763], [3.159, 10.468, 18.967], [3.102, 4.466, 24.763], [8.052, 0.171, 12.781], [1.571, 2.503, 17.234], [2.0, 9.726, 13.996], [4.556, 2.561, 14.67], [6.164, 8.307, 15.918], [2.619, 8.628, 12.664], [6.381, 4.899, 14.187], [0.324, 9.523, 14.885], [4.721, 2.386, 16.955], [10.203, 0.861, 21.092], [8.523, 6.033, 19.138], [10.354, 0.979, 14.863], [5.473, 5.559, 15.857], [3.095, 1.108, 17.241], [3.052, 2.353, 13.271], [8.591, 0.739, 14.47], [0.948, 7.613, 16.503], [7.483, 1.971, 12.53], [3.136, 6.324, 21.121], [10.15, 9.836, 17.328], [7.142, 6.611, 11.607], [6.522, 5.19, 12.478], [6.342, 10.254, 13.335], [4.914, 9.639, 16.018], [4.671, 9.602, 12.82], [3.832, 9.817, 14.507], [3.679, 6.466, 16.068], [6.436, 1.604, 14.455], [1.267, 7.482, 20.622], [7.346, 8.663, 18.352]]}, "structure_after_r2SCAN": {"cell_angstrom": [10.5, 10.5, 30.0], "elements": "O Si O O O O Si O O O Si O O Si O O Si Si Si O O Si O O O Si Si O Si O O O Si O O Si Si O O Si O Si O Si O O O O Si Si O O Si O O Si O O Si O O O O O O O Si O O O Si O O O Hf O O O O O Hf O O Hf O O Hf O O O Hf O O O Hf O O O Hf O Hf O O O O O O O O O O O Hf O O Hf Hf Hf O O Hf O O Hf Hf Hf Hf Hf Hf Hf O O O Hf Hf Hf O O O O O O Hf O Ga In Ga O O O O O In O O Ga In O In O O O O O O Ga O Ga Ga O O In In O", "tags": "010010001011001101110100101100110100100110001000000100100001011101101111112212221112112212212112212111222112122222112122222121222111111121111212111111111111111111111111111111", "positions_angstrom": [[7.891, 5.193, 6.375], [10.226, 9.972, 10.35], [6.822, 0.282, 8.105], [1.609, 0.13, 8.056], [3.998, 0.808, 12.023], [0.536, 1.276, 5.934], [8.693, 3.921, 7.039], [8.406, 7.182, 8.077], [3.037, 7.833, 9.916], [0.491, 7.145, 7.969], [9.662, 4.611, 10.006], [7.796, 1.87, 9.918], [2.058, 3.404, 5.425], [9.74, 7.282, 9.015], [0.723, 4.218, 10.223], [6.836, 8.798, 10.056], [4.563, 2.6, 8.314], [10.444, 8.68, 16.117], [1.983, 4.953, 11.034], [8.837, 3.916, 11.2], [5.439, 8.671, 7.808], [7.515, 7.868, 16.783], [3.94, 5.146, 5.287], [1.858, 6.798, 5.696], [2.216, 1.234, 10.144], [4.308, 0.776, 5.985], [6.123, 7.525, 10.815], [8.995, 7.93, 16.053], [6.03, 9.64, 8.959], [7.02, 7.79, 5.902], [5.124, 8.072, 11.943], [6.261, 3.824, 11.301], [7.302, 1.797, 8.371], [9.578, 8.845, 9.406], [4.41, 7.724, 5.541], [0.564, 7.515, 6.373], [7.561, 2.889, 11.165], [9.622, 7.086, 5.745], [4.414, 2.258, 5.236], [3.799, 0.997, 10.41], [9.397, 10.155, 11.696], [1.221, 1.483, 8.858], [6.127, 2.892, 8.412], [3.434, 6.524, 6.023], [3.126, 5.198, 9.9], [3.928, 3.719, 7.359], [5.436, 10.142, 5.628], [4.317, 1.161, 7.577], [8.194, 6.815, 6.496], [3.628, 3.622, 5.77], [8.135, 2.38, 7.087], [7.024, 8.73, 20.743], [0.884, 2.815, 6.355], [3.536, 6.479, 7.632], [10.327, 0.957, 9.568], [1.424, 10.497, 6.434], [8.848, 4.271, 8.6], [2.868, 0.084, 5.697], [5.616, 8.594, 6.192], [2.47, 4.021, 12.243], [0.703, 9.109, 6.115], [9.681, 6.219, 10.183], [1.086, 9.211, 10.787], [4.777, 10.34, 9.804], [10.112, 3.799, 6.266], [4.235, 2.463, 9.876], [3.762, 6.537, 9.238], [1.507, 2.741, 7.871], [5.318, 6.636, 9.698], [7.057, 6.322, 17.161], [2.077, 8.011, 11.218], [1.564, 6.48, 11.541], [10.082, 8.615, 20.202], [6.82, 0.989, 21.003], [10.353, 0.691, 23.098], [8.606, 10.075, 22.811], [8.586, 0.66, 19.138], [6.854, 9.753, 24.623], [8.604, 7.352, 22.619], [8.601, 2.102, 22.612], [7.169, 4.683, 18.644], [3.418, 3.905, 17.297], [3.929, 9.157, 17.235], [5.103, 8.606, 24.2], [10.347, 6.149, 20.996], [4.334, 6.668, 18.717], [1.602, 8.608, 24.204], [1.602, 4.829, 22.814], [5.278, 1.265, 18.921], [5.102, 10.076, 22.808], [8.602, 3.353, 24.198], [6.746, 6.182, 20.754], [8.604, 4.827, 22.811], [10.347, 3.463, 20.859], [8.509, 7.403, 20.496], [3.354, 2.06, 24.567], [3.358, 7.312, 24.576], [0.203, 2.369, 15.938], [6.853, 5.94, 23.102], [5.235, 4.196, 19.262], [10.438, 10.238, 19.133], [3.284, 0.914, 20.838], [5.101, 4.828, 22.812], [6.85, 7.312, 24.571], [6.852, 2.061, 24.565], [1.466, 1.082, 18.894], [1.618, 1.069, 13.77], [5.099, 7.353, 22.616], [6.066, 0.721, 16.2], [5.101, 2.102, 22.611], [10.349, 2.059, 24.57], [1.602, 10.077, 22.811], [3.352, 0.691, 23.096], [1.6, 7.355, 22.621], [1.997, 9.02, 19.151], [8.679, 2.244, 20.462], [8.604, 8.605, 24.202], [2.929, 7.421, 17.298], [3.352, 9.754, 24.624], [1.599, 2.104, 22.614], [5.101, 3.353, 24.197], [10.354, 9.752, 24.627], [10.35, 7.31, 24.58], [10.37, 4.863, 19.394], [10.352, 5.943, 23.105], [1.611, 2.288, 20.561], [1.601, 3.355, 24.2], [6.855, 0.69, 23.096], [3.352, 5.943, 23.104], [6.715, 10.183, 19.394], [4.824, 9.278, 19.735], [3.32, 3.472, 20.673], [1.454, 3.646, 18.926], [3.324, 4.826, 19.124], [5.138, 7.419, 20.454], [5.232, 2.538, 20.534], [6.852, 4.501, 24.625], [1.633, 6.168, 18.769], [6.43, 3.84, 16.933], [8.892, 3.545, 18.747], [7.085, 3.45, 20.504], [10.352, 4.5, 24.627], [3.378, 10.497, 18.841], [3.351, 4.501, 24.627], [8.14, 0.169, 12.773], [1.774, 2.547, 17.104], [2.116, 9.772, 13.922], [4.695, 2.605, 14.603], [6.358, 8.323, 15.744], [2.682, 8.671, 12.585], [6.583, 4.862, 14.12], [0.432, 9.556, 14.765], [4.919, 2.402, 16.859], [10.435, 0.903, 20.965], [8.758, 6.081, 18.997], [10.471, 1.013, 14.805], [5.65, 5.546, 15.763], [3.278, 1.133, 17.122], [3.162, 2.41, 13.239], [8.706, 0.773, 14.442], [1.176, 7.695, 16.374], [7.602, 1.985, 12.498], [3.377, 6.36, 20.99], [10.321, 9.846, 17.222], [7.236, 6.616, 11.529], [6.67, 5.193, 12.415], [6.416, 10.304, 13.293], [5.114, 9.66, 15.882], [4.772, 9.623, 12.757], [3.937, 9.81, 14.444], [3.864, 6.471, 15.937], [6.599, 1.696, 14.396], [1.516, 7.502, 20.485], [7.52, 8.73, 18.169]]}, "run_times": ["melt and quench of 2 cells with the learned potential PET-MAD, 64 runs (174 atoms): 2,272 to 5,808 s each on 4 vCPUs (AMD EPYC, Intel Xeon).", "r²SCAN relaxation, 127 runs (174 atoms): 98 to 1,355 s each on 16 vCPUs (AMD EPYC, Intel Xeon).", "HSE06 single point, 4 runs (174 atoms): 565 to 763 s each on 16 vCPUs (AMD EPYC)."]}